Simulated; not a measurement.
{"formula": "V3GaN", "space_group": "Cmcm", "property": "Raman spectrum", "method": {"name": "harmonic modes at Γ, from force constants by displacements in r²SCAN", "program": "The DFT code, with our own scripts for the modes and their symmetries", "known_error": "In our tests on 8 metals, half of 23 measured Raman lines were met within 2.1%, but three were 13 to 15% off."}, "notes": ["The lines' areas aren't calculated.", "Scattering by magnons is left out.", "The k-points can move a metal's low modes far: in our tests a denser mesh raised one by half in one metal, and made a large imaginary one real in another."], "caution": "Some of these results are doubtful; see the notes after them.", "structure": {"cell": {"a": 2.972, "b": 10.167, "c": 7.836}, "sites": [["V", "4c", 0, 0.0326, 0.25], ["V", "8f", 0, 0.3737, 0.0464], ["Ga", "4c", 0, 0.741, 0.25], ["N", "4a", 0, 0, 0]], "relaxed_in": "r²SCAN", "starting_structure": "a calculated one from the Materials Project"}, "values": {"lines_allowed_by_symmetry": 12, "strongest_line_cm-1": null, "strongest_line_percent_of_area": null, "strongest_line_efficiency_1e-9_per_cm_per_sr": null, "total_efficiency_1e-9_per_cm_per_sr": null, "lines": [{"frequency_cm-1": 145, "symmetry": "B1g", "kinetic_energy_and_motion": "Ga 76%, V 24%"}, {"frequency_cm-1": 146, "symmetry": "Ag", "kinetic_energy_and_motion": "Ga 57%, V 43%"}, {"frequency_cm-1": 160, "symmetry": "B3g", "kinetic_energy_and_motion": "V 55%, Ga 45%"}, {"frequency_cm-1": 207, "symmetry": "Ag", "kinetic_energy_and_motion": "V 100%"}, {"frequency_cm-1": 212, "symmetry": "B3g", "kinetic_energy_and_motion": "V 82%, Ga 18%"}, {"frequency_cm-1": 221, "symmetry": "B2g", "kinetic_energy_and_motion": "V 100%"}, {"frequency_cm-1": 232, "symmetry": "B1g", "kinetic_energy_and_motion": "V 94%"}, {"frequency_cm-1": 247, "symmetry": "B1g", "kinetic_energy_and_motion": "V 82%, Ga 18%"}, {"frequency_cm-1": 259, "symmetry": "Ag", "kinetic_energy_and_motion": "V 75%, Ga 25%"}, {"frequency_cm-1": 265, "symmetry": "B3g", "kinetic_energy_and_motion": "V 73%, Ga 27%"}, {"frequency_cm-1": 318, "symmetry": "Ag", "kinetic_energy_and_motion": "V 83%, Ga 17%"}, {"frequency_cm-1": 346, "symmetry": "B3g", "kinetic_energy_and_motion": "V 90%"}], "optical_modes_by_where_symmetry_allows_them": {"Raman": "4Ag + 3B1g + B2g + 4B3g", "infrared": "5B1u + 5B2u + 3B3u", "neither Raman nor infrared": "2Au"}}, "ground_state": {"method": "r²SCAN", "program": "dft", "energy_above_hull_meV_per_atom": 4, "magnetic_order": "antiferromagnetic", "kind_of_order_is_decided_in_this_method": false}, "notes_on_the_results": {"notes": ["In r²SCAN the crystal has no gap, so any laser would be in resonance.", "A separate calculation of its harmonic spectrum, by frozen waves, found no imaginary mode at its own wavevectors.", "The remaining notes are on the crystal's structure and ground state.", "The magnetic order is undecided, since the lowest states are too close to rank with confidence. DFT often gives a metal weak moments that the real one lacks, so this one's may not be real."]}, "run_times": {"this_property": ["r²SCAN finite-difference Γ-point phonons with their ground state (10 atoms, 800 k-points, spin-polarised): 32 min on 16 vCPUs (AMD EPYC)."]}}